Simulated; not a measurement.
{"series": "Added F atoms in amorphous InGaZnO₄", "what_changes": "the site", "about": "These values are gathered from the members' own records, and the series may have further members that aren't given here. A pair of members is compared in the methods that have both. The methods disagree on it if two put it in opposite orders, each by more than any stated margin, and it's otherwise too close to tell if one is within that margin. Signs are counted likewise. A percentage is null where the mean size is within the margin. Agreement between methods doesn't show that they're right.", "quantities": [{"quantity": "the formation energy at charge −1, in eV", "methods_and_checks": ["Plane-wave PAW DFT in our DFT code, in periodic amorphous cells of about 72 metal atoms that a learned potential quenched and r²SCAN relaxed. r²SCAN found the structures, and the hybrids are single points there. DD-PBE0 has 1/ε∞ of exact exchange, and HISS is a double range-separated hybrid. Each site is an O that was chosen at random, apart from its cell's others. \"HSE06, relaxed\" is no single point, but has each structure converged again in HSE06. At each charge DFT relaxed starting structures about the site. Where a first round of those gave a form of the wanted sort, with an even number of electrons, a learned potential proposed more. The lowest form of that sort was taken, which needn't be the lowest in the cell. Where hops were searched, it then settled, step by step, into any lower minimum that it reaches with its charge kept, either over less than 0.2 eV or, if that minimum is no hop away, by a way no higher than its lowest hop. The film wasn't annealed about it. Only the ion F⁻ was searched, between the film's atoms or in the place of an O that it pushes out. The first starts lay within about 3.5 Å of the chosen O, and were followed wherever they relaxed to. A formation energy has the Fermi level at the same method's conduction edge, counts F from ½F₂ at rest, and has Kumagai and Oba's correction for a charge's images. A site that has no such form, as one that traps nothing, has no value. At 30 sites of ten such defects in three compositions, r²SCAN's search was repeated with up to twice the starts and other random shakes. Of their 55 forms, 51 kept their energy within 0.05 eV. The other four differed by 0.3 to 0.5 eV (20 to 35% of r²SCAN's mean gap), two each way, so a search can miss a lower form. In cells four times as large, relaxed again in r²SCAN at the lower cutoff and with no new search, 55 formation energies moved by 0.13 eV, and 39 levels by 0.12 (root mean squares; both about 9% of that gap). Those of charged added O, of two holes and of two trapped electrons moved by up to 0.5. At the same structures, 16 r²SCAN levels differed in VASP by 0.04 eV, and 47 formation energies by 0.08 (root mean squares; 3 and 6% of that gap). No energy or level of this defect in an amorphous film was compared with a measurement, so those and their trends with composition are unchecked. In crystals, the enthalpies of making ZnF₂ and GaF₃ from their metals' oxides and F₂, with O₂ given off, were compared with measured ones, at 298 K and with r²SCAN's harmonic modes. HSE06's were 2.5% off (0.05 eV for each F; a root mean square), within our bar of 0.2 eV, r²SCAN's and DD-PBE0's 3%, and HISS's 6%. HSE06's gap of amorphous InGaZnO₄ is 21% under measured ones, and DD-PBE0's and HISS's are 8 to 9% over."], "members": [{"member": "cell 1, site 81", "note": "Its own metals are Zn3.", "r²SCAN": -2.95, "HSE06": -2.94, "DD-PBE0": -3.39, "HSE06, relaxed": -2.96}, {"member": "cell 1, site 94", "note": "Its own metals are InZn3.", "r²SCAN": -3.34, "HSE06": -3.35, "DD-PBE0": -3.8, "HSE06, relaxed": -3.39}, {"member": "cell 1, site 97", "note": "Its own metals are InZn3.", "r²SCAN": -3.34, "HSE06": -3.35, "DD-PBE0": -3.8, "HSE06, relaxed": -3.39}, {"member": "cell 1, site 98", "note": "Its own metals are InZn3. A form of it settled lower while its hops were searched.", "r²SCAN": -3.34, "HSE06": -3.35, "DD-PBE0": -3.8, "HSE06, relaxed": -3.39}, {"member": "cell 2, site 136", "note": "Its own metals are GaZn.", "r²SCAN": -3.07, "HSE06": -2.99, "DD-PBE0": -3.41, "HSE06, relaxed": -3.02}, {"member": "cell 2, site 148", "note": "Its own metals are GaZn.", "r²SCAN": -3.25, "HSE06": -3.26, "DD-PBE0": -3.72, "HSE06, relaxed": -3.28}, {"member": "cell 2, site 164", "note": "Its own metals are InZn.", "r²SCAN": -3.19, "HSE06": -3.11, "DD-PBE0": -3.54, "HSE06, relaxed": -3.13}, {"member": "cell 2, site 83", "note": "Its own metals are InZn.", "r²SCAN": -3.19, "HSE06": -3.11, "DD-PBE0": -3.54, "HSE06, relaxed": -3.13}, {"member": "cell 3, site 110", "note": "Its own metals are Zn3. Its defect led to a lower form of the cell. A form of it settled lower while its hops were searched.", "r²SCAN": -3.25, "HSE06": -3.43, "DD-PBE0": -3.93, "HSE06, relaxed": -3.45}, {"member": "cell 3, site 145", "note": "Its own metals are InGa. Its defect led to a lower form of the cell.", "r²SCAN": -3.51, "HSE06": -3.45, "DD-PBE0": -3.91, "HSE06, relaxed": -3.49}, {"member": "cell 3, site 151", "note": "Its own metals are GaZn. Its defect led to a lower form of the cell.", "r²SCAN": -3.28, "HSE06": -3.24, "DD-PBE0": -3.67, "HSE06, relaxed": -3.27}, {"member": "cell 3, site 72", "note": "Its own metals are InGa. Its defect led to a lower form of the cell.", "r²SCAN": -3.18, "HSE06": -3.29, "DD-PBE0": -3.75, "HSE06, relaxed": -3.34}, {"member": "cell 4, site 130", "note": "Its own metals are In2Zn. A form of it settled lower while its hops were searched.", "r²SCAN": -3.43, "HSE06": -3.41, "DD-PBE0": -3.87, "HSE06, relaxed": -3.43}, {"member": "cell 4, site 136", "note": "Its own metals are In2Zn.", "r²SCAN": -3.03, "HSE06": -2.93, "DD-PBE0": -3.37, "HSE06, relaxed": -2.94}, {"member": "cell 4, site 162", "note": "Its own metals are In2Zn. A form of it settled lower while its hops were searched.", "r²SCAN": -3.43, "HSE06": -3.4, "DD-PBE0": -3.87, "HSE06, relaxed": -3.43}, {"member": "cell 4, site 92", "note": "Its own metals are GaZn. A form of it settled lower while its hops were searched.", "r²SCAN": -3.2, "HSE06": -3.18, "DD-PBE0": -3.63, "HSE06, relaxed": -3.2}, {"member": "cell 5, site 102", "note": "Its own metals are In2.", "r²SCAN": -3.23, "HSE06": -3.13, "DD-PBE0": -3.57, "HSE06, relaxed": -3.16}, {"member": "cell 5, site 152", "note": "Its own metals are In2Ga2.", "r²SCAN": -2.86, "HSE06": -2.76, "DD-PBE0": -3.19, "HSE06, relaxed": -2.79}, {"member": "cell 5, site 92", "note": "Its own metals are In2.", "r²SCAN": -3.23, "HSE06": -3.13, "DD-PBE0": -3.57, "HSE06, relaxed": -3.16}, {"member": "cell 5, site 96", "note": "Its own metals are GaZn2.", "r²SCAN": -3.49, "HSE06": -3.49, "DD-PBE0": -3.95, "HSE06, relaxed": -3.53}, {"member": "cell 6, site 119", "note": "Its own metals are In2Ga.", "r²SCAN": -2.89, "HSE06": -2.82, "DD-PBE0": -3.28, "HSE06, relaxed": -2.89}, {"member": "cell 6, site 132", "note": "Its own metals are InGaZn.", "r²SCAN": -2.8, "HSE06": -2.71, "DD-PBE0": -3.15, "HSE06, relaxed": -2.74}, {"member": "cell 6, site 166", "note": "Its own metals are InZn2.", "r²SCAN": -3.01, "HSE06": -2.97, "DD-PBE0": -3.42, "HSE06, relaxed": -3.0}, {"member": "cell 6, site 73", "note": "Its own metals are InZn2.", "r²SCAN": -3.01, "HSE06": -2.96, "DD-PBE0": -3.42, "HSE06, relaxed": -3.0}, {"member": "cell 7, site 114", "note": "Its own metals are GaZn.", "r²SCAN": -3.31, "HSE06": -3.31, "DD-PBE0": -3.77, "HSE06, relaxed": -3.34}, {"member": "cell 7, site 117", "note": "Its own metals are GaZn.", "r²SCAN": -3.31, "HSE06": -3.31, "DD-PBE0": -3.77, "HSE06, relaxed": -3.34}, {"member": "cell 7, site 140", "note": "Its own metals are In2.", "r²SCAN": -3.42, "HSE06": -3.5, "DD-PBE0": -3.97, "HSE06, relaxed": -3.51}, {"member": "cell 7, site 153", "note": "Its own metals are Zn3.", "r²SCAN": -3.08, "HSE06": -3.13, "DD-PBE0": -3.61, "HSE06, relaxed": -3.16}, {"member": "cell 8, site 114", "note": "Its own metals are In2. Its defect led to a lower form of the cell.", "r²SCAN": -2.89, "HSE06": -2.88, "DD-PBE0": -3.34, "HSE06, relaxed": -2.91}, {"member": "cell 8, site 126", "note": "Its own metals are In2.", "r²SCAN": -3.03, "HSE06": -2.97, "DD-PBE0": -3.42, "HSE06, relaxed": -3.0}, {"member": "cell 8, site 155", "note": "Its own metals are InZn2. Its defect led to a lower form of the cell.", "r²SCAN": -3.44, "HSE06": -3.54, "DD-PBE0": -4.01, "HSE06, relaxed": -3.57}, {"member": "cell 8, site 160", "note": "Its own metals are InZn2. A form of it settled lower while its hops were searched.", "r²SCAN": -3.06, "HSE06": -3.1, "DD-PBE0": -3.55, "HSE06, relaxed": -3.14}], "agreement": {"margin": 0.05, "all methods": {"on_each_member's_sign": {"agree": 32, "disagree": 0}, "on_each_pair's_order": {"agree": 354, "disagree": 31, "too_close_to_tell": 111}}, "HSE06 against r²SCAN": {"on_each_member's_sign": {"agree": 32, "disagree": 0}, "on_each_pair's_order": {"agree": 390, "disagree": 6, "too_close_to_tell": 100}, "mean_difference": 0.0169, "mean_absolute_difference_as_percent_of_the_mean_size": 1.7, "mean_absolute_difference_in_changes_between_members_as_percent_of_their_mean_size": 33.0}, "DD-PBE0 against r²SCAN": {"on_each_member's_sign": {"agree": 32, "disagree": 0}, "on_each_pair's_order": {"agree": 386, "disagree": 12, "too_close_to_tell": 98}, "mean_difference": -0.436, "mean_absolute_difference_as_percent_of_the_mean_size": 13.7, "mean_absolute_difference_in_changes_between_members_as_percent_of_their_mean_size": 39.2}, "HSE06, relaxed against r²SCAN": {"on_each_member's_sign": {"agree": 32, "disagree": 0}, "on_each_pair's_order": {"agree": 387, "disagree": 8, "too_close_to_tell": 101}, "mean_difference": -0.0138, "mean_absolute_difference_as_percent_of_the_mean_size": 1.6, "mean_absolute_difference_in_changes_between_members_as_percent_of_their_mean_size": 33.8}}}, {"quantity": "the barrier of the lowest hop found at charge −1 (F moves to another place), in eV"}, {"quantity": "the barrier of the lowest hop found at charge −1 (F changes places with an O), in eV"}]}